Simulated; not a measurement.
{"material": "amorphous Ta₆₄Ti₂₆Zr₁₀ oxide", "family": "amorphous high-κ oxides", "design": {"base": "Ta", "second": "Zr", "second_percent": 10, "third": "Ti", "third_percent": 26, "fourth": null, "fourth_percent": 0, "nitrogen": 0}, "nominal_atomic_percent": {"O": 69.88, "Ta": 19.28, "Ti": 7.83, "Zr": 3.01}, "method": "One cell of this glass, which learned potentials quenched from the melt and DFT then relaxed. One cell's values scatter about the glass's. Springs kept the hot anions from pairing. So fast a quench leaves more disorder than a real glass has, and the composition may really crystallise or unmix. VASP then calculated the cells in r²SCAN+rVV10 at one k-point, without spin. A cell counts as relaxed if no force is over 0.15 eV/Å. A learned potential proposes how the ions follow a strain or a field, and directions in which it slides are pinned. That can leave one cell's modulus a fifth too high. The moduli are Voigt's averages, an upper bound. Neighbours are counted within 1.32 times the cation's usual distance to its three nearest anions, and their means are over the cations. The mean bond length averages each kind of bond's median. The formation energy is from the elements' crystals and molecules, whose runs had their own cutoff and k-meshes, with no correction. The electrons' responses are plain r²SCAN's. The spectrum is of independent electrons on a finer mesh, with the empty bands raised by HSE06's shift. Tauc's line is fitted where α is 30,000 to 200,000 per cm, and no gap is given where it ends well below the cells' lowest transitions. The index is at 633 nm, from ε∞ in a finite field, with that spectrum's dispersion.", "check_against_measurements": {"summary": "Against measurements on dense films and bulk glasses of oxides and oxynitrides, this method's mean error, and its root-mean-square error in a change, were: density 1% low and 5% (45 cases); Young's modulus 18% low and 21% (29 cases); index 1% high and 3% (34 cases); dielectric constant κ 3% low and 37% (76 cases); Tauc gap 13% low and 23% (31 cases, and 1 with no value). Over amorphous materials of all sorts, they were 1% high and 2% for 50 bond lengths, and 1% high and 13% for 53 coordination numbers. No formation energy or thermal conductivity was compared.", "properties": {"density": {"bar": "met", "least_change_taken_as_resolved": "12%"}, "Young's modulus": {"bar": "missed, with an error in a change of 21% (23% among films), against a bar of 11% and 64% for predicting no change", "least_change_taken_as_resolved": "26%"}, "refractive index": {"bar": "missed, with an error in a change of 4.1% among films, against a bar of 3.5% and 19% for predicting no change", "least_change_taken_as_resolved": "7%"}, "dielectric constant κ": {"bar": "missed, with an error in a change of 37% (45% among films), against a bar of 15% and 90% for predicting no change", "least_change_taken_as_resolved": "57%"}, "Tauc gap": {"bar": "missed, with an error in a change of 23%, against a bar of 9% and 39% for predicting no change", "least_change_taken_as_resolved": "26%"}, "mean bond length": {"bar": "missed, with an error in a change of 2.7% among films, against a bar of 2% and 22% for predicting no change", "least_change_taken_as_resolved": "4%"}, "mean coordination number": {"bar": "missed, with an error in a change of 13% (15% among films), against a bar of 10% and 69% for predicting no change", "least_change_taken_as_resolved": "17%"}}}, "atoms_in_the_cell": {"O": 72, "Ta": 20, "Ti": 8, "Zr": 3}, "density_g_per_cm3": 6.864, "youngs_modulus_gpa": 100.509, "mean_coordination": 5.806, "mean_bond_length_angstrom": 1.989, "formation_energy_ev_per_atom": -3.137, "static_dielectric_constant": 20.529, "refractive_index": 2.203, "tauc_gap_ev": 4.469, "bulk_modulus_gpa": 89.678, "shear_modulus_gpa": 38.269, "electronic_dielectric_constant": 4.638, "hse06_gap_between_levels_at_gamma_ev": 4.554, "failures": [], "structure_from_the_learned_potential": {"cubic_cell_side_angstrom": 11.155, "positions_angstrom": {"O": [[8.331, 1.534, 0.83], [8.623, 7.435, 5.225], [2.082, 0.057, 0.095], [5.681, 0.251, 7.479], [6.693, 3.311, 8.71], [10.323, 3.599, 1.088], [0.526, 0.841, 8.131], [6.035, 7.858, 5.999], [0.474, 9.654, 7.004], [6.894, 1.534, 4.365], [0.167, 1.45, 1.778], [10.079, 5.123, 5.445], [0.926, 2.503, 10.186], [6.714, 4.157, 5.718], [8.17, 9.951, 5.693], [10.41, 0.155, 10.615], [1.844, 6.623, 8.413], [7.426, 8.939, 0.145], [3.044, 10.451, 6.964], [7.478, 4.045, 0.164], [7.385, 6.449, 8.049], [4.364, 1.036, 5.158], [6.038, 6.379, 1.169], [5.685, 10.072, 4.327], [2.29, 5.107, 1.768], [8.764, 4.47, 7.655], [1.662, 7.676, 6.079], [7.221, 8.206, 2.996], [4.479, 8.421, 1.359], [6.869, 9.224, 8.132], [4.623, 10.55, 10.302], [8.149, 1.241, 6.65], [10.236, 7.215, 7.257], [10.545, 0.454, 5.496], [8.465, 0.005, 3.221], [2.16, 1.827, 6.605], [9.695, 7.065, 2.858], [9.35, 9.957, 7.881], [6.13, 10.873, 1.413], [0.436, 7.233, 1.196], [9.29, 2.655, 9.838], [5.656, 1.972, 10.915], [7.716, 5.125, 3.16], [5.399, 7.937, 9.838], [4.83, 2.791, 6.79], [3.048, 5.518, 5.784], [4.313, 3.576, 3.959], [8.81, 6.35, 0.654], [2.973, 2.17, 1.28], [1.777, 9.117, 9.23], [3.548, 11.124, 2.464], [9.736, 9.214, 1.71], [0.268, 3.895, 7.638], [10.668, 8.991, 4.58], [3.392, 8.753, 4.495], [6.365, 2.775, 2.34], [1.247, 7.146, 3.566], [10.657, 8.404, 10.08], [3.295, 1.535, 8.898], [1.483, 3.039, 3.466], [5.15, 5.57, 7.901], [2.952, 6.846, 11.104], [3.913, 6.49, 3.267], [2.798, 3.993, 8.378], [1.959, 11.101, 4.69], [9.546, 2.433, 4.019], [4.646, 4.462, 1.445], [10.592, 4.878, 3.014], [0.084, 5.487, 10.568], [7.616, 0.596, 9.429], [3.955, 7.736, 7.561], [1.173, 9.867, 2.295]], "Ta": [[10.502, 1.955, 11.068], [5.941, 7.603, 7.975], [7.594, 10.944, 7.792], [10.485, 5.638, 1.125], [8.825, 0.904, 4.882], [6.623, 4.593, 1.681], [7.174, 0.991, 2.19], [0.09, 8.478, 2.817], [4.059, 6.439, 1.413], [7.363, 2.421, 10.194], [4.057, 1.066, 7.146], [9.811, 8.732, 6.251], [8.324, 8.05, 1.513], [5.523, 9.216, 0.076], [3.266, 5.602, 7.596], [3.792, 10.544, 4.183], [2.322, 8.706, 7.449], [1.391, 2.591, 8.308], [3.025, 3.614, 2.491], [5.595, 2.789, 5.041]], "Ti": [[1.047, 0.245, 6.227], [6.899, 8.799, 4.758], [10.242, 5.277, 7.193], [1.776, 0.375, 1.751], [10.877, 3.048, 2.911], [9.079, 5.915, 4.147], [6.947, 4.675, 7.527], [2.684, 7.064, 4.589]], "Zr": [[11.008, 10.077, 9.18], [3.844, 1.137, 10.779], [1.13, 7.23, 10.288]]}}, "structure_relaxed_by_dft": {"cubic_cell_side_angstrom": 10.95, "positions_angstrom": {"O": [[8.456, 1.585, 0.42], [8.344, 7.347, 5.178], [2.675, 0.096, 0.12], [5.443, 0.307, 7.306], [5.924, 2.743, 8.69], [9.971, 3.477, 1.341], [0.3, 0.722, 8.123], [5.611, 7.092, 5.661], [0.491, 9.21, 6.964], [6.68, 1.329, 3.833], [0.58, 1.554, 1.898], [9.055, 4.744, 5.687], [1.078, 2.514, 10.249], [6.602, 3.77, 5.586], [8.089, 9.907, 5.381], [10.608, 0.02, 10.792], [1.599, 6.719, 8.11], [7.615, 8.907, 0.175], [2.851, 10.454, 7.251], [7.338, 4.138, 10.633], [7.287, 5.877, 7.645], [4.154, 1.016, 5.108], [6.101, 6.876, 1.207], [5.326, 9.721, 4.842], [1.302, 4.471, 1.691], [8.06, 3.633, 8.031], [2.8, 8.406, 5.546], [7.045, 8.384, 3.124], [4.226, 8.656, 0.772], [6.714, 8.813, 7.067], [5.052, 10.597, 9.777], [7.696, 1.318, 6.186], [9.862, 6.942, 7.156], [10.266, 0.368, 5.527], [8.577, 0.342, 2.7], [1.831, 1.905, 6.675], [9.549, 6.916, 2.835], [9.061, 9.7, 7.733], [6.044, 10.656, 1.359], [0.584, 7.103, 1.318], [9.716, 2.451, 9.448], [6.124, 1.85, 0.04], [7.362, 5.413, 3.16], [5.875, 7.899, 9.422], [4.563, 2.986, 6.565], [2.81, 5.521, 5.732], [4.474, 3.48, 3.602], [8.501, 6.019, 0.884], [3.314, 2.339, 1.245], [1.691, 9.022, 9.305], [3.663, 0.027, 2.683], [9.569, 9.066, 1.797], [10.694, 4.024, 7.643], [10.47, 8.881, 4.549], [3.68, 8.144, 3.19], [6.814, 3.134, 2.11], [1.101, 7.021, 3.87], [10.318, 8.108, 9.966], [3.308, 1.788, 8.84], [1.844, 3.039, 3.698], [4.902, 5.314, 7.927], [2.943, 6.534, 0.074], [3.323, 5.758, 2.923], [2.238, 4.021, 8.286], [1.915, 10.721, 4.817], [9.694, 2.353, 4.079], [4.774, 4.83, 1.199], [10.314, 4.794, 3.373], [10.882, 5.394, 10.492], [7.684, 0.626, 8.896], [3.878, 7.52, 7.773], [1.34, 9.725, 2.298]], "Ta": [[10.442, 1.859, 0.218], [5.889, 7.168, 7.674], [7.281, 10.765, 7.267], [10.409, 5.449, 1.38], [8.665, 0.829, 4.534], [6.725, 4.841, 1.316], [7.072, 1.21, 1.764], [0.09, 8.427, 2.791], [4.124, 6.845, 1.462], [7.633, 2.481, 9.636], [3.801, 1.285, 7.085], [9.575, 8.544, 6.2], [8.064, 7.849, 1.662], [5.726, 9.265, 10.829], [3.0, 5.503, 7.547], [3.582, 9.922, 4.209], [2.341, 8.664, 7.528], [0.764, 2.63, 8.379], [2.954, 3.831, 2.359], [5.43, 2.508, 4.773]], "Ti": [[0.928, 0.237, 6.265], [6.626, 8.421, 4.955], [9.222, 5.113, 7.36], [2.124, 0.377, 1.718], [0.087, 3.092, 3.071], [8.774, 5.742, 4.168], [6.283, 4.013, 7.403], [2.73, 6.884, 4.385]], "Zr": [[10.637, 9.856, 9.165], [4.207, 1.365, 10.525], [1.02, 7.058, 10.18]]}}, "run_times": ["melt and quench on the learned potential PET-MAD-S 1.6 (with VASP's single points, to correct its pressure), 6 runs (96 to 103 atoms): 3,374 to 7,389 s each on 4 vCPUs (AMD EPYC, Intel Xeon).", "r²SCAN+rVV10 relaxation in VASP, 6 runs (96 to 103 atoms): 501 to 2,192 s each on 16 vCPUs (AMD EPYC, Intel Xeon).", "r²SCAN response to a field in VASP, 4 runs (103 atoms): 1,257 to 1,794 s each on 16 vCPUs (AMD EPYC, Intel Xeon).", "r²SCAN+rVV10 force constants in VASP, 4 runs (103 atoms): 470 to 630 s each on 16 vCPUs (AMD EPYC).", "r²SCAN+rVV10 elastic constants in VASP, 6 runs (96 to 103 atoms): 791 to 2,184 s each on 16 vCPUs (AMD EPYC, Intel Xeon).", "HSE06 levels in VASP, 4 runs (103 atoms): 173 to 358 s each on 16 vCPUs (AMD EPYC, Intel Xeon).", "r²SCAN optical spectrum in VASP, 4 runs (103 atoms): 513 to 672 s each on 16 vCPUs (AMD EPYC, Intel Xeon)."]}